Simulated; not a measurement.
{"formula": "HfZrAuN", "space_group": "Cmcm", "property": "Bader charges", "method": {"name": "r²SCAN, with Bader's analysis of the density", "program": "our DFT code", "known_error": "In our tests on over 100 crystals, our DFT code's and VASP's mean charges of an element differed by 0.01 e in the median, and by about 0.3 e at most, in perchlorates, where our DFT code's match a calculation with all the electrons."}, "notes": ["A Bader charge is not an oxidation state: in a salt it's usually smaller, and in an alloy it also counts how the atoms share the space.", "Our own script averages the atoms' charges, and gives any maximum of the density on a bond between two like atoms of a non-metal or metalloid to those atoms.", "Electrons between the atoms, as in an electride, count as an atom's unless the density has a maximum there.", "The values leave out spin–orbit coupling."], "values": {"mean_charges_e": {"Hf": 1.8, "Zr": 1.53, "Au": -1.33, "N": -2.0}, "mean_basin_volumes_Å3": {"Hf": 13.6, "Zr": 13.8, "Au": 23.5, "N": 12.1}}, "structure": {"cell": {"a": 3.221, "b": 17.093, "c": 4.579}, "sites": [["Hf", "4c", 0, 0.1062, 0.25], ["Zr", "4c", 0, 0.2879, 0.25], ["Au", "4c", 0, 0.4544, 0.25], ["N", "4c", 0, 0.6947, 0.25]], "relaxed_in": "r²SCAN", "starting_structure": "a calculated one from the Open Quantum Materials Database"}, "ground_state": {"method": "r²SCAN", "program": "our DFT code", "energy_above_hull_meV_per_atom": 8, "magnetic_order": "none"}, "run_times": {"this_property": ["Our DFT code, r²SCAN single point with Bader charges (8 atoms, 825 k-points): 16 s on 4 vCPUs (AMD EPYC)."]}}